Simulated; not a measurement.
{"formula": "BaAgSF", "space_group": "P4/nmm", "property": "point defect", "of": {"defect": "Cl on S's site"}, "method": {"name": "r²SCAN supercell at one k-point, searched from several starting structures in PBEsol, relaxed in VASP, given its energies by single points in our DFT code, corrected for its size, and set against HSE06's band edges", "program": "VASP 6.6.1 for the supercells' structures, with our DFT code for their energies, our DFT code for the band edges and the permittivity, and pydefect 0.10.1 for the correction", "known_error": "Twenty donors' levels were 0.15 eV from measured ones on average, but the seven deeper than 0.1 eV were 0.4 off and the worst 1.4; formation energies were 0.5 eV off for Schottky and Frenkel pairs, nearly all in halides, and a like calculation of neutral oxygen vacancies was 0.8 eV off. All those tests but the oxygen vacancies' had VASP's energies for the supercells, and not our DFT code's. The cells weren't relaxed again in our DFT code, which would usually change the energies only slightly."}, "notes": ["Charges from +1 to −1 were calculated, in a supercell of 48 atoms whose images lie 9.5 Å apart. There, at one mean-value k-point, away from Γ, VASP relaxed ten defect structures with PBEsol, and then, with r²SCAN, the best at each charge that the defect held. A relaxation stops, often at its first step in the second functional, once it is predicted to gain under 4 meV more in the first or 8 meV in the second, and that gain is counted. One that runs out of steps may have up to 50 meV left. The size correction (after Kumagai and Oba) uses a static permittivity of 12.3 to 17.7 by axis.", "The remaining notes are on the crystal's structure and ground state.", "r²SCAN puts Cu's and Ag's filled d levels too high, so such a compound's gap is typically 0.6 to 1.1 eV too narrow, and can close."], "caution": "Some of these results are doubtful; see the notes after them.", "structure": {"origin_choice": 2, "cell": {"a": 4.245, "c": 9.37}, "sites": [["Ag", "2a", 0.75, 0.25, 0], ["Ba", "2c", 0.25, 0.25, 0.3339], ["S", "2c", 0.25, 0.25, 0.8239], ["F", "2b", 0.75, 0.25, 0.5]], "relaxed_in": "r²SCAN", "starting_structure": "a calculated one from the Materials Project"}, "values": {"host_band_gap_eV": 2.52, "stable_charges": [1, -1], "further_charges_may_be_stable": true, "transition_levels": [{"charges": "+1/-1", "above_valence_band_eV": 2.06, "below_conduction_band_eV": 0.46}], "formation_energy_with_fermi_level_at_valence_band_top_eV": {"+1": -0.06, "-1": 4.06}, "formation_energy_with_fermi_level_in_mid_gap_eV": 1.2, "growth_for_these_energies": {"favours_the_defect": "most", "chemical_potentials_from_elements_at_0_K_eV": {"Cl": -2.19, "S": -0.38}, "in_equilibrium_with": ["elemental Ag", "solid BaClF from the Materials Project"]}}, "ground_state": {"method": "r²SCAN", "program": "our DFT code", "energy_above_hull_meV_per_atom": 0, "magnetic_order": "none"}, "notes_on_the_results": {"notes": ["Aligned by the mean electrostatic potential, HSE06's valence-band top lies 0.47 eV below r²SCAN's, and its conduction-band bottom 0.18 eV above r²SCAN's, whose gap is 1.87 eV with the supercell's settings. Unless it is said below, a deep level stays put while those edges move, so its depth changes by that edge's shift.", "The formation energies and levels are from single points in our DFT code with r²SCAN, at the same k-point, on the structures that VASP relaxed: the perfect cell's and the defect's at charges of +1, 0 and −1. The elements' energies are our DFT code's too, as the chemical potentials are. The structures, the spins, the orbitals that decide which states count and the trapped electron's binding are VASP's. So are r²SCAN's own gap and band edges above.", "The level (+1/−1) is where those two charges cross, but the charge 0 may be stable between them, since the search for a trapped electron found only one that has at most a quarter of its orbital on any one atom, and whose depth this method can't give. The charge of −1 may not be stable at all, since the state at a charge of 0 may lie lower.", "At a charge of +1, it has 4 Ag at 3.04 to 3.08 Å, 4 Ba at 3.31 Å and 4 F at 3.57 Å, where S had 4 Ag at 2.69 Å, 4 Ba at 3.35 Å and 4 F at 3.70 Å. At a charge of −1, it has 4 F at 2.98 Å, 5 Ba at 3.07 to 3.37 Å and 4 Ag at 3.38 to 3.43 Å, where S had 4 Ag at 2.69 Å and 4 Ba at 3.35 Å, and lies 1.1 Å off the site.", "These further numbers aren't settled. A state at a charge of 0 isn't counted, since a carrier might trap itself more deeply. If it is counted, then by r²SCAN's own states, at +1, 0 and −1, the metastable (+1/0) lies 0.31 eV below the conduction-band bottom. At a charge of 0 the search for a trapped electron found one that is bound by 0.61 eV, but only 12% of it lies on its leading atom. The distortion that traps the electron costs 0.91 eV, so that its light would peak at 1.01 eV.", "Cl₂ and F₂ are taken as no richer than at 1000 K and 1 bar, and all else is at 0 K. With the Fermi level less than 0.06 eV above the valence-band top its energy is below zero, so it would form until it had pushed the Fermi level back.", "Only the nearest neighbours are listed, so longer bonds may be left out. HSE06 often makes so wide a gap too narrow, by a few tenths of an eV or, in the widest, by over 2 eV, so levels may lie further from one edge or both than is given, and one just inside the true gap may be missed. The edges' error also passes into the formation energies of charged states, and of those with a shallow or localised carrier."]}, "run_times": {"this_property": ["Our DFT code, r²SCAN single point (8 atoms, 64 k-points): 4 s on 4 vCPUs (Intel Xeon 6975P-C).", "Our DFT code, HSE06 single point (8 atoms, 64 k-points): 10 s on 16 vCPUs (AMD EPYC).", "Our DFT code, r²SCAN single point with band energies (8 atoms, 147 k-points, bands at 4 k-points): 12 s on 4 vCPUs (Intel Xeon Platinum 8259CL).", "Our DFT code, r²SCAN DFPT Γ-point phonons, permittivity and Born charges with their ground state (8 atoms, 100 k-points, further k-points of its own for the field's response): 27 s on 16 vCPUs (AMD EPYC).", "pydefect, finite-size charge corrections, 15 runs: 2 to 4 s each on 4 vCPUs (AMD EPYC), summing to 37 s.", "Our DFT code, r²SCAN single point, 4 runs (48 atoms, 1 k-point): from 59 s to 2.4 min (spin-polarised) on 4 vCPUs (Intel Xeon), summing to 5.6 min.", "Its runs, timed or not, include those on the perfect crystal, and any on an element, but not those behind its hull of competing phases."]}}